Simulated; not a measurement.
{"film": "amorphous InGaZnO₄", "defect": "an oxygen vacancy", "method": "Plane-wave PAW DFT in VASP 6.6.1, with the potentials In_d, Ga_d_GW, Zn, O and H, at 450 eV, in a periodic amorphous cell of about 72 metal atoms, made self-consistent at the one k-point (¼, ¼, ¼). Each run begins with a rough one in PBEsol, which in a charged cell gives a BRMIX warning, as it starts from neutral atoms. Every run is a single point at a structure that r²SCAN relaxed in our DFT code, in a cell that a learned potential had quenched. A defect's structure is a minimum from a search about one site. It needn't be the lowest there, nor its charge the stable one. The cell has one defect for about 100 O, and a uniform background cancels any charge. Its O are matched to the perfect film's by the least movement, which also names any vacant site, and a distance from the defect is from the nearest of that site and its H. r²SCAN and LAK are meta-GGAs, and HSE06 is a screened hybrid. A shift is a core electron's binding energy, as XPS sees it, less its element's mean in the perfect cell. An initial-state shift has no hole, and is that of the depth of r²SCAN's 1s level, for the metals too. A shift with the hole comes from the cost in total energy of taking an electron from one atom's O 1s, In 3d, Ga 2p or Zn 2p shell and out of the cell, while the valence electrons relax, without spin, and the atoms and the other core electrons are held. That cost less the 1s level's depth is set against its mean over eight O, or two atoms of that metal, drawn at random from the perfect cell, and the difference is added to the initial-state shift. A defect's cell is aligned with the perfect one on the levels of the half of the atoms that lie furthest from the defect. The atoms described are any hydroxyl's O, the nearest metal to any H on metal and, where electrons are trapped, the nearby metal or pair of metals whose spheres gain most s electrons in r²SCAN. Beside an H, those must also match the metals that hold the electrons in our DFT code. If that leaves no O or no metal, the most changed one is added, which is that within 4 Å whose 1s level the defect moves most, up or down. In, Ga and Zn count as bonded to O within 2.65, 2.35 and 2.5 Å, and to H within 2.45, 2.2 and 2.25, and H to O within 1.3.", "film's_making": "The film is modelled by 8 cubic, periodic and stoichiometric cells of 168 atoms, with no surface and no hydrogen of their own. A learned potential cooled each from a melt, at 10 K/ps from 1,900 to 700 K, at no pressure. r²SCAN relaxed the cells to zero pressure, though a cube keeps a shear stress of about 1 GPa, and aged them: it put a vacancy (neutral, and +2) or a proton at each O, or a hydride beside each metal atom, relaxed, undid that and relaxed again, and kept any form that was over 0.04 eV lower with no O–O or metal–metal bond. A wider search can still find lower ones. A sputtered or ALD film isn't made so, and its structure may differ.", "known_errors": "An initial-state shift can have the wrong sign beside a defect: in our first 450 or so defects, r²SCAN's hole added 0.4 to 1.0 eV at a hydroxyl, and took 0.3 to 1.0 eV from a metal with trapped electrons, 0.2 ± 0.1 from a hydride's metal and 0.1 ± 0.2 from an O beside a vacancy. Beside a charged defect that was alone, with no free carriers, the shifts would be roughly 0.2 eV higher for each positive charge and lower for each negative one, which can be 100% of them, and that isn't added. The few drawn atoms leave the zero of the shifts with a hole unsure by about 0.04 eV, or 8% of a shift of 0.5 eV. In five defects' cells, a cutoff of 600 eV or four k-points moved r²SCAN's shifts by at most 0.01 eV, or 2% of their mean size. Between gases, such shifts were within about 5% of those of PySCF with all electrons, though each metal had only two or three gases. No larger cell was tried, and no second code has repeated a film.", "lab_check": "Against hydroxyls' measured O 1s shifts in eight crystalline hydroxides and oxyhydroxides, r²SCAN's were 14% (0.16 eV) off on average, mostly too small, which passes our bar of 25%. LAK's and HSE06's were 12% off. In amorphous InGaZnO₄, ZnGa₂O₄ and ZnAl₂O₄, seven separations of O 1s from a metal's line, less the same in that metal's own oxide, were 92% (0.23 eV) off in r²SCAN, which misses that bar, though the sources themselves scatter by 0.1 to 0.3 eV. The shifts of metal–metal bonds in GaSe and InSe had the right sign and were 33% too small, but are too few for a test. No shift at a vacancy or a hydride was checked.", "series": "XPS shifts: oxygen vacancies in amorphous InGaZnO₄", "cell": {"name": "cell 1, site 81", "atoms_with_no_defect": "In24 Ga24 Zn24 O96", "side_Å": 12.93, "film's_density_g/cm³": 5.84}, "charge": "+2", "metals_about_the_vacant_site_in_the_perfect_film": "InGa2", "atoms_within_4_Å_of_the_defect_or_described_below,_by_their_numbers_in_this_cell,_xyz_in_Å": "the vacant site: 0.00 0.00 0.00; O 135: 0.48 0.61 -1.25; Ga 44: -0.70 1.76 -0.45; O 102: -1.42 1.21 1.18; Ga 43: -1.41 -0.65 1.57; In 0: 2.28 -0.29 -0.21; O 100: -1.38 -2.23 0.59; O 155: 1.47 -2.24 0.26; Zn 61: -0.08 -2.65 -0.86; Zn 67: -0.36 0.06 -2.88; O 85: -0.18 -1.14 2.90; O 154: 2.45 0.32 1.95; O 116: -0.83 -1.85 -2.46; O 99: 0.32 3.28 -0.28; O 80: -3.30 -0.56 -0.75; O 147: -2.23 2.24 -1.38; O 157: 3.04 1.74 -0.30; Zn 51: 1.16 0.17 3.41; Zn 70: 0.91 -2.74 2.38; O 74: -3.19 -0.74 1.99; O 129: 3.11 -0.60 -2.30", "atoms": [{"line": "O 1s of atom 135", "is": "the most changed O within 4 Å", "neighbours_(and_how_many_O_each_metal_has)": "Ga at 1.82 Å (4 O), Zn at 1.91 Å (4 O), In at 2.27 Å (6 O)", "from_the_defect_Å": 1.47, "in_the_perfect_film": "Zn at 1.84 Å (4 O), Ga at 1.91 Å (5 O), In at 2.15 Å (6 O)", "moved_from_there_Å": 1.39, "initial-state_shift_in_r²SCAN_eV": 0.42, "of_which_the_change_from_the_perfect_film_eV": 1.15, "shift_with_the_hole_eV": {"r²SCAN": 0.39, "LAK": 0.42, "HSE06": 0.4}}, {"line": "Ga 2p of atom 44", "is": "the most changed metal within 4 Å", "neighbours": "O at 1.82, 1.84, 1.86 and 1.87 Å; nearest metal Zn at 2.98 Å", "from_the_defect_Å": 1.94, "in_the_perfect_film": "O at 1.85, 1.89, 1.90, 1.91 and 2.19 Å; nearest metal Zn at 2.93 Å", "moved_from_there_Å": 0.24, "initial-state_shift_in_r²SCAN_eV": 0.09, "of_which_the_change_from_the_perfect_film_eV": 0.53, "shift_with_the_hole_eV": {"r²SCAN": 0.14, "LAK": 0.15, "HSE06": 0.17}}], "other_atoms_within_4_Å": {"columns": "the atom (and its neighbours), its distance from the defect in Å, its initial-state shift in r²SCAN, and the change in that from the perfect film, in eV", "rows": ["O 102 (InGa2, was In2Ga2) 2.21 0.80 0.82", "Ga 43 (4 O, was 5 O) 2.21 0.24 0.02", "In 0 (6 O) 2.31 0.26 0.23", "O 100 (Ga2Zn, was Ga2Zn2) 2.68 -0.28 -0.18", "O 155 (In2Zn2) 2.69 -0.06 -0.15", "Zn 61 (5 O) 2.78 -0.42 -0.26", "Zn 67 (4 O) 2.90 0.34 0.29", "O 85 (InGaZn2) 3.12 0.37 -0.01", "O 154 (In2GaZn) 3.15 0.12 0.16", "O 116 (In2Zn2) 3.19 -0.14 -0.21", "O 99 (In2Ga) 3.31 0.20 0.78", "O 80 (InGa2) 3.43 0.17 -0.25", "O 147 (Ga2Zn) 3.45 0.49 0.28", "O 157 (In3Zn) 3.52 -0.06 0.21", "Zn 51 (4 O) 3.61 0.19 0.10", "Zn 70 (5 O, was 4 O) 3.74 0.03 -0.35", "O 74 (Ga3) 3.83 -0.10 -0.18", "O 129 (In2GaZn) 3.91 0.03 0.02"]}, "initial-state_shifts_in_r²SCAN_of_the_cell's_95_O": {"mean_change_from_the_perfect_film_of_the_13_within_4_Å_eV": 0.19, "greatest_eV": {"here": 0.95, "at_the_same_sites_in_the_perfect_film": 0.9}, "number_over_+0.8_eV": {"here": 4, "at_the_same_sites_in_the_perfect_film": 1}}, "rough_addition_to_the_shifts_beside_the_defect_if_it_were_alone,_with_no_background_or_free_carriers,_as_a_point_charge_in_the_film's_calculated_static_permittivity_eV": 0.4, "mean_seconds_for_one_hole_on_16_vCPUs,_with_the_last_two_starting_from_r²SCAN's_orbitals": {"the start in PBEsol": 299, "r²SCAN": 556, "LAK": 656, "HSE06": 3044}, "run_times": ["r²SCAN ground state, with core levels and field gradients, in VASP, 2 runs (167 to 168 atoms): 577 to 914 s each on 16 vCPUs (AMD EPYC).", "single points with a core hole in r²SCAN, then LAK, then HSE06, in VASP, 2 runs (167 atoms): 3,211 to 5,904 s each on 16 vCPUs (AMD EPYC, Intel Xeon).", "LAK ground state, with core levels and field gradients, in VASP (167 atoms): 700 s on 16 vCPUs (AMD EPYC).", "HSE06 ground state, with core levels and field gradients, in VASP (167 atoms): 2,681 s on 16 vCPUs (AMD EPYC)."]}